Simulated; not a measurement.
{"formula": "SbAs3Te6", "space_group": "P2_1/m", "property": "point defect", "of": {"defect": "As vacancy", "site": ["As", "2e", 0.583, 0.25, 0.6301]}, "method": {"name": "HSE06 supercell at one k-point, with the atoms held where r²SCAN+rVV10 left them after a search in PBEsol, and corrected for its size", "program": "VASP 6.6.1, with our DFT code for the band gap and the permittivities, and pydefect 0.10.1 for the correction", "known_error": "This sort of defect wasn't checked systematically, but donors' levels deeper than 0.1 eV were 0.3 eV from measured ones on average, and anion vacancies' 0.5 eV."}, "notes": ["Charges from +1 to −3 were calculated, in a supercell of 60 atoms whose images lie 12.1 Å apart. There, at one mean-value k-point, away from Γ, VASP relaxed 30 defect structures with PBEsol, and then, with r²SCAN+rVV10, the best at each charge that the defect held. A relaxation stops, often at its first step in the second functional, once it is predicted to gain under 4 meV more in the first or 8 meV in the second, and that gain is counted. One that runs out of steps may have up to 50 meV left. The size correction (after Kumagai and Oba) uses a static permittivity taken as 21 to 113 by axis. In our DFT code's perturbation theory with r²SCAN a polar vibration is too near zero in frequency to fix the permittivity, and that vibration is taken as real and very soft. Of three sites it is on the one that is lowest at a charge of −3, by 0.31 and 1.15 eV in PBEsol. Its other charges were started only there, and on another site its levels may differ.", "The remaining notes are on the crystal's structure and ground state.", "Without spin–orbit coupling, a narrow gap in r²SCAN+rVV10 of a compound of Sb, Te, Hg or Tl can be too wide as well as too narrow."], "caution": "Some of these results are doubtful; see the notes after them.", "values": {"host_band_gap_eV": 0.67, "stable_charges": [1, -3], "transition_levels": [{"charges": "+1/-3", "above_valence_band_eV": 0.41, "below_conduction_band_eV": 0.26}]}, "structure": {"cell": {"a": 12.136, "b": 4.08, "c": 13.205, "beta": 106.78}, "sites": [["Sb", "2e", 0.1647, 0.25, 0.4679], ["As", "2e", 0.363, 0.25, 0.9466], ["As", "2e", 0.583, 0.25, 0.6301], ["As", "2e", 0.9167, 0.25, 0.1557], ["Te", "2e", -0.0016, 0.25, 0.6368], ["Te", "2e", 0.1361, 0.25, 0.9863], ["Te", "2e", 0.2552, 0.25, 0.2878], ["Te", "2e", 0.5699, 0.25, 0.8961], ["Te", "2e", 0.612, 0.25, 0.4407], ["Te", "2e", 0.7276, 0.25, 0.214]], "relaxed_in": "r²SCAN+rVV10", "starting_structure": "a calculated one from the Alexandria database"}, "ground_state": {"method": "r²SCAN+rVV10", "program": "our DFT code", "energy_above_hull_meV_per_atom": 31, "magnetic_order": "none"}, "notes_on_the_results": {"notes": ["VASP then ran HSE06 on three of the defect's structures and on the perfect cell, with the atoms held. Those are the states that were stable in r²SCAN or might become so, and the hybrid hasn't tested any other charge. The valence-band top is the perfect cell's highest level, moved by r²SCAN's step from its k-point to the true top, and the gap of 0.7 eV is HSE06's by our DFT code. These values leave out spin–orbit coupling, which narrows the ground state's gap by 0.07 eV.", "As the Fermi level rises through the gap, the defect's charge goes from +1 to −3. (+1/−3) lies 0.41 eV above the valence-band top and 0.26 eV below the conduction-band bottom. It takes more than one electron at once (negative U), and there the charge 0 lies 0.26 eV higher by a hydrogen-like estimate, −1 lies 0.30 eV higher and −2 lies 0.39 eV higher by a hydrogen-like estimate.", "Counting from the valence-band top, the study from r²SCAN+rVV10's energies, in the same gap, has (+1/−3) at 0.29 eV.", "At a charge of −3, its 5 nearest Te (at first 2.63 to 3.06 Å away) move by up to 0.3 Å outwards and 0.1 Å inwards. At a charge of +1, one Te atom nearby moves 2.5 Å, into the empty site, and then has 4 Te at 2.95 to 3.02 Å.", "At a charge of −1 or above, the vacancy's holes can bond the anions around it in many ways. So further starting structures brought those anions together, or moved one towards the empty site. The most promising new structures, if any, were also relaxed in r²SCAN+rVV10, and count where it finds them clearly lower. A still lower one isn't ruled out. That near the conduction-band bottom, and at so high a charge, (+1/−3) may not lie in the gap at all, given the error of the correction for the cell's size.", "At a charge of +1 it has in effect become Te on As's site beside a vacancy of Te. No barrier to that change was calculated, so a plain vacancy may persist, with other levels. Only the nearest neighbours are listed, so longer bonds may be left out.", "The remaining notes are on the crystal's structure and ground state.", "The ground state's band edges weren't searched for again with spin–orbit coupling, so its gap with that may be too wide."]}, "run_times": {"this_property": ["Our DFT code, r²SCAN single point, 2 runs (20 atoms): 11 s (18 k-points) and 24 s (60 k-points) on 4 vCPUs.", "Our DFT code, r²SCAN single point with band energies, 5 runs (20 atoms): from 20 s (36 k-points, bands at 4 k-points) to 2.5 min (42 k-points, bands at 81 k-points) on 4 vCPUs, summing to 4.7 min.", "Our DFT code, HSE06 single point with band energies (20 atoms, 30 k-points, bands at 8 k-points): 8.1 min on 32 vCPUs (AMD EPYC).", "Our DFT code, r²SCAN DFPT Γ-point phonons, permittivity and Born charges with their ground state (20 atoms, 60 k-points, 144-point k-mesh for the density and further k-points of its own for the field's response): 5.2 min on 16 vCPUs (AMD EPYC).", "pydefect, finite-size charge corrections, 36 runs: 2 to 3 s each on 4 vCPUs (AMD EPYC), summing to 97 s.", "Its runs, timed or not, include those on the perfect crystal, and the semilocal search for the defect's structures."]}}